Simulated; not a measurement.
{"formula": "HfTiRh", "space_group": "P4/mmm", "property": "plasma frequency and Fermi velocity", "method": {"name": "r²SCAN", "program": "The DFT code and BoltzTraP2 26.3.1", "known_error": "In our tests on 28 metals, its plasma frequencies missed the measured ones by 13% in the median and were mostly too high, most of all in the magnets Fe and FeSn, at 1.7 and 2.6 times the measured."}, "notes": ["BoltzTraP2 interpolated the bands from 462 irreducible k-points. The sums over the Fermi surface are at 300 K, without spin–orbit coupling. The plasma frequency is Drude's, unscreened. All electrons are taken to have one mean free path λ, which isn't calculated. Correlations that make electrons heavier are left out."], "structure": {"cell": {"a": 3.15, "c": 10.231}, "sites": [["Hf", "2g", 0, 0, 0.3344], ["Ti", "2h", 0.5, 0.5, 0.151], ["Rh", "1a", 0, 0, 0], ["Rh", "1d", 0.5, 0.5, 0.5]], "relaxed_in": "r²SCAN", "starting_structure": "a calculated one from the Open Quantum Materials Database"}, "values": {"plasma_frequency_eV": 3.68, "rms_fermi_velocity_1e5_m_per_s": 3.77, "resistivity_times_mean_free_path_1e-16_ohm_m2": 14.9, "lowest_plasma_frequency_eV": 3.25, "highest_plasma_frequency_eV": 3.88, "resistivity_times_mean_free_path_along_best_axis_1e-16_ohm_m2": 13.3, "resistivity_times_mean_free_path_along_worst_axis_1e-16_ohm_m2": 19.6}, "ground_state": {"method": "r²SCAN", "program": "dft", "energy_above_hull_meV_per_atom": 31, "magnetic_order": "none"}, "notes_on_the_results": {"notes": ["The plasma frequency is 3.88 eV in the ab plane and 3.25 along c, with a root mean square of 3.68. On their own k-mesh, these sums have 0.62 states per eV and atom at the Fermi level.", "The resistivity times λ is 13.3 × 10⁻¹⁶ Ω m² in the ab plane and 19.6 along c, with a harmonic mean of 14.9."]}, "run_times": {"this_property": ["r²SCAN single point with band energies, 4 runs (6 atoms, 486 k-points): from 8 s (bands at 84 k-points) to 16 s (bands at 320 k-points) on 4 vCPUs (AMD EPYC), summing to 51 s.", "r²SCAN single point with band energies (6 atoms, 486 k-points, bands at 462 k-points): 7 s on 16 vCPUs (AMD EPYC).", "BoltzTraP2, band interpolation and Boltzmann transport, 3 runs (6 atoms, 7 bands): from 3 s (84 irreducible k-points) to 9 s (462 irreducible k-points) on 4 vCPUs, summing to 16 s.", "Together these used 6.3 vCPU-minutes."]}}